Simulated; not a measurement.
{"formula": "Sc6Pd5Zn", "space_group": "Cmmm", "property": "plasma frequency and Fermi velocity", "method": {"name": "r²SCAN", "program": "The DFT code and BoltzTraP2 26.3.1", "known_error": "In our tests on 28 metals, its plasma frequencies missed the measured ones by 13% in the median and were mostly too high, most of all in the magnets Fe and FeSn, at 1.7 and 2.6 times the measured."}, "notes": ["BoltzTraP2 interpolated the bands from 2940 irreducible k-points. The sums over the Fermi surface are at 300 K, without spin–orbit coupling. The plasma frequency is Drude's, unscreened. All electrons are taken to have one mean free path λ, which isn't calculated. Correlations that make electrons heavier are left out."], "structure": {"cell": {"a": 4.65, "b": 13.98, "c": 6.632}, "sites": [["Sc", "4k", 0, 0, 0.2472], ["Sc", "8n", 0, 0.3326, 0.2494], ["Pd", "2b", 0.5, 0, 0], ["Pd", "4i", 0, 0.1686, 0], ["Pd", "4j", 0, 0.1646, 0.5], ["Zn", "2c", 0.5, 0, 0.5]], "relaxed_in": "r²SCAN", "starting_structure": "a calculated one from the Alexandria database"}, "values": {"plasma_frequency_eV": 5.16, "rms_fermi_velocity_1e5_m_per_s": 5.48, "resistivity_times_mean_free_path_1e-16_ohm_m2": 10.6, "lowest_plasma_frequency_eV": 5.0, "highest_plasma_frequency_eV": 5.31, "resistivity_times_mean_free_path_along_best_axis_1e-16_ohm_m2": 9.98, "resistivity_times_mean_free_path_along_worst_axis_1e-16_ohm_m2": 11.3}, "ground_state": {"method": "r²SCAN", "program": "dft", "energy_above_hull_meV_per_atom": 5, "magnetic_order": "none"}, "notes_on_the_results": {"notes": ["The plasma frequency is 5.31 eV along c, 5.17 along a and 5.00 along b, with a root mean square of 5.16. On their own k-mesh, these sums have 0.61 states per eV and atom at the Fermi level.", "The resistivity times λ is 9.98 × 10⁻¹⁶ Ω m² along c, 10.6 along a and 11.3 along b, with a harmonic mean of 10.6."]}, "run_times": {"this_property": ["r²SCAN single point with band energies, 12 runs (12 atoms, 192 k-points): from 12 s (bands at 70 k-points) to 36 s (bands at 980 k-points) on 16 vCPUs (AMD EPYC), summing to 4.6 min.", "BoltzTraP2, band interpolation and Boltzmann transport, 5 runs (12 atoms, 9 bands): from 8 s (70 irreducible k-points) to 52 s (2,940 irreducible k-points) on 4 vCPUs (AMD EPYC), summing to 89 s.", "Together these used 80 vCPU-minutes."]}}